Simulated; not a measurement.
{"material": "amorphous Al₆₁Ba₃₄Si₅ oxynitride with 49% N", "family": "amorphous high-κ oxides", "design": {"base": "Al", "second": "Ba", "second_percent": 34, "third": "Si", "third_percent": 5, "fourth": null, "fourth_percent": 0, "nitrogen": 49}, "nominal_atomic_percent": {"Al": 29.21, "Ba": 16.28, "N": 25.54, "O": 26.58, "Si": 2.39}, "method": "The learned potential PET-MAD-S 1.6 cooled 6 melts of about 99 atoms (starting temperature 3900 to 4200 K) at 85 to 92 K/ps, with its pressure corrected to DFT's, to 45% of their starting temperature, and then to 300 K in a few ps. r²SCAN+rVV10 then relaxed each glass's atoms and volume at 0 K. Springs kept the hot anions from pairing. So fast a quench leaves more disorder than a real glass has, and the composition may really crystallise or unmix. VASP then calculated the cells in r²SCAN+rVV10 at one k-point, without spin. A cell counts as relaxed if no force is over 0.15 eV/Å. A learned potential proposes how the ions follow a strain or a field, and directions in which it slides are pinned. That can leave one cell's modulus a fifth too high. The moduli are Voigt's averages, an upper bound. Neighbours are counted within 1.32 times the cation's usual distance to its three nearest anions, and their means are over the cations. The mean bond length averages each kind of bond's median. The formation energy is from the elements' crystals and molecules, whose runs had their own cutoff and k-meshes, with no correction. The electrons' responses are plain r²SCAN's. The spectrum is of independent electrons on a finer mesh, with the empty bands raised by HSE06's shift. Tauc's line is fitted where α is 30,000 to 200,000 per cm, and no gap is given where it ends well below the cells' lowest transitions. The index is at 633 nm, from ε∞ in a finite field, with that spectrum's dispersion.", "check_against_measurements": {"summary": "Against measurements on dense films and bulk glasses of oxides and oxynitrides, this method's mean error, and its root-mean-square error in a change, were: density 1% low and 5% (45 cases); Young's modulus 18% low and 21% (29 cases); index 1% high and 3% (34 cases); dielectric constant κ 3% low and 37% (76 cases); Tauc gap 13% low and 23% (31 cases, and 1 with no value). Over amorphous materials of all sorts, they were 1% high and 2% for 50 bond lengths, and 1% high and 13% for 53 coordination numbers. No formation energy or thermal conductivity was compared.", "properties": {"density": {"bar": "met", "least_change_taken_as_resolved": "12%"}, "Young's modulus": {"bar": "missed, with an error in a change of 21% (23% among films), against a bar of 11% and 64% for predicting no change", "least_change_taken_as_resolved": "26%"}, "refractive index": {"bar": "missed, with an error in a change of 4.1% among films, against a bar of 3.5% and 19% for predicting no change", "least_change_taken_as_resolved": "7%"}, "dielectric constant κ": {"bar": "missed, with an error in a change of 37% (45% among films), against a bar of 15% and 90% for predicting no change", "least_change_taken_as_resolved": "57%"}, "Tauc gap": {"bar": "missed, with an error in a change of 23%, against a bar of 9% and 39% for predicting no change", "least_change_taken_as_resolved": "26%"}, "mean bond length": {"bar": "missed, with an error in a change of 2.7% among films, against a bar of 2% and 22% for predicting no change", "least_change_taken_as_resolved": "4%"}, "mean coordination number": {"bar": "missed, with an error in a change of 13% (15% among films), against a bar of 10% and 69% for predicting no change", "least_change_taken_as_resolved": "17%"}}}, "density_g_per_cm3": {"mean": 4.136, "standard_error": 0.025, "cells": 6}, "youngs_modulus_gpa": {"mean": 84.533, "standard_error": 1.572, "cells": 6}, "refractive_index": {"mean": 1.953, "standard_error": 0.012, "cells": 4}, "static_dielectric_constant": {"mean": 12.584, "standard_error": 0.208, "cells": 4}, "tauc_gap_ev": {"mean": 3.362, "standard_error": 0.204, "cells": 4}, "mean_coordination": {"mean": 4.916, "standard_error": 0.039, "cells": 6}, "mean_bond_length_angstrom": {"mean": 2.304, "standard_error": 0.012, "cells": 6}, "formation_energy_ev_per_atom": {"mean": -2.176, "standard_error": 0.01, "cells": 6}, "reuss_lower_bound_on_youngs_modulus_gpa": 77.765, "neighbours": {"Al": {"N": {"number": 2.368, "median_distance_angstrom": 1.871}, "O": {"number": 1.598, "median_distance_angstrom": 1.8}}, "Ba": {"N": {"number": 2.907, "median_distance_angstrom": 2.906}, "O": {"number": 3.845, "median_distance_angstrom": 2.794}}, "N": {"Al": {"number": 2.711, "median_distance_angstrom": 1.871}, "Ba": {"number": 1.855, "median_distance_angstrom": 2.906}, "Si": {"number": 0.191, "median_distance_angstrom": 1.707}}, "O": {"Al": {"number": 1.759, "median_distance_angstrom": 1.8}, "Ba": {"number": 2.361, "median_distance_angstrom": 2.794}, "Si": {"number": 0.171, "median_distance_angstrom": 1.676}}, "Si": {"N": {"number": 2.071, "median_distance_angstrom": 1.707}, "O": {"number": 1.929, "median_distance_angstrom": 1.676}}}, "spectrum": {"note": "Near and below the gap it includes the defect states that so fast a quench leaves.", "photon_energy_ev": [2.4, 2.9, 3.4, 3.9, 4.4, 4.9, 5.4, 5.9, 6.4], "epsilon_2": [0.002, 0.019, 0.072, 0.238, 0.527, 0.911, 1.531, 2.142, 2.608]}, "notes_on_the_results": {"remarks": ["HSE06's highest filled and lowest empty levels at Γ, which may be a defect's, lie 2.85, 3.04, 2.78, 2.25 eV apart in the cells. It puts the six levels on each side of the gap 0.81 eV further apart, on average, than r²SCAN does.", "Tauc's line is fitted to the cells' mean r²SCAN spectrum of independent electrons, raised by that much, where α is 30,000 to 200,000 cm⁻¹. α first reaches 10,000 cm⁻¹ at 3.60 eV and 100,000 cm⁻¹ at 4.90 eV.", "The cells' own indices are 1.953, 1.935, 1.937, 1.989, and those cells' mean density is 4.127 g/cm³."]}, "run_times": ["melt and quench on the learned potential PET-MAD-S 1.6 (with VASP's single points, to correct its pressure), 6 runs (98 to 103 atoms): 6,532 to 7,240 s each on 4 vCPUs (AMD EPYC).", "r²SCAN+rVV10 relaxation in VASP, 6 runs (98 to 103 atoms): 420 to 907 s each on 16 vCPUs (AMD EPYC, Intel Xeon).", "r²SCAN response to a field in VASP, 4 runs (98 to 103 atoms): 871 to 1,364 s each on 16 vCPUs (AMD EPYC, Intel Xeon).", "r²SCAN+rVV10 force constants in VASP, 4 runs (98 to 103 atoms): 489 to 737 s each on 16 vCPUs (AMD EPYC, Intel Xeon).", "r²SCAN+rVV10 elastic constants in VASP, 6 runs (98 to 103 atoms): 1,033 to 1,671 s each on 16 vCPUs (AMD EPYC).", "HSE06 levels in VASP, 4 runs (98 to 103 atoms): 181 to 297 s each on 16 vCPUs (AMD EPYC, Intel Xeon).", "r²SCAN optical spectrum in VASP, 4 runs (98 to 103 atoms): 629 to 1,316 s each on 16 vCPUs (AMD EPYC, Intel Xeon)."]}